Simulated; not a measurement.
{"material": "amorphous Sc₂O₃", "defect": "interstitial O", "method": "These results are calculated by density functional theory, in the hybrid HSE06 unless a key names another functional. The film is modelled by 6 periodic cells, with no surface, which were chosen from 11 for a low energy and a wide gap. First the learned potential PET-MAD-S 1.6 quenched them from the melt at about 300 K/ps, with springs to keep hot anions from pairing. r²SCAN then aged each by keeping whichever of over 100 local disturbances lowered it, and r²SCAN+rVV10 relaxed it to zero stress. Plain r²SCAN then relaxed its atoms once more. Each site is a random hollow of a cell. The film only relaxes about the defect, and isn't melted or annealed with it. The search can move the defect by a bond or more, and to another place at each charge. Our plane-wave PAW DFT code relaxed each charge at fixed volume and spin, first in r²SCAN (500 eV) from distorted starts and from the neighbouring charges' structures, and then in HSE06 (450 eV) from the best of those, at Γ. Spin–orbit coupling and zero-point motion are left out. Charged cells have Kumagai and Oba's correction, and vertical levels that of Gake et al., both in our own code, with the film's dielectric constants from perturbation theory in r²SCAN, at Γ in one to three of its cells.", "known_error": "In our tests, mostly on vacancies, H and main-group guests in oxides and nitrides, a site's thermodynamic level in HSE06 moved by 0.05 eV in VASP at the same structures (root mean square), by 0.2 in a cell four times as large, and by 0.2 with 60% more starts, which moved a mean of six sites by 0.1. Most hardly moved, and a few by 1 eV or more. Those starts moved HSE06's vertical levels by 0.4 eV, and formation energies in both HSE06 and r²SCAN by 0.2, apart from two sites in Si₃N₄. Where we compared them, HSE06's gaps of such cells lay from about 1.5 eV under measured ones (SiO₂ and AlN) to about 1 over (Nb₂O₅), so whether a level near an edge is in a real film's gap isn't settled.", "check_against_measurements": "In HSE06, eleven vertical levels in amorphous oxides were 0.9 eV from measured absorption, photoemission and detrapping energies (root mean square), which misses our bar of 0.6, though an absorption also has the attraction that these leave out. The error in a change was 1.2 eV, against 2.1 for predicting none. HSE06's thermodynamic levels in two silicate glasses failed against redox potentials in melts: under 80% of pairs were in order, and changes were worse than predicting none. A melt compensates each charge and these cells don't, and the errors follow the defect's charge, by about 1 eV for each unit.", "definitions": "A level is the Fermi level at which two relaxed charges are equal in energy, whatever barrier lies between them. A vertical level keeps the atoms of its first charge, and has no attraction between electron and hole. Each method's edges are its own highest filled and lowest empty levels of the same cell with nothing added. They can be tail states, and they and the film's own traps can lie on the miscoordinated atoms that a fast quench leaves. U is the level at which a charge gains an electron less that at which it loses one. It is given only at sites where every carrier is on or beside the defect, so its mean needn't be the difference of the mean levels. A carrier counts as spread if under about half of it lies in a sphere of 15 atoms' volume. So small a cell can't hold a shallow, hydrogen-like state. A state with no unpaired electron is spin-restricted. Each method has its own state of each charge, which is the lowest that it found, except that one with a spread carrier has to be 0.7 eV lower to count, and one with a carrier trapped elsewhere 0.5 eV. Charges that weren't tried can be lower, as the film itself can trap further carriers. A bond is any contact within 0.45 Å of the covalent radii's sum that no third atom bridges at over 80°. Formation energies have the Fermi level at the method's own valence edge, and exchange atoms with O₂ molecules. They leave out what the glass itself gained, where undoing the defect shows a gain. An atom's spin or share is that in its Voronoi cell.", "charges_tried": ["+1", "0", "−1", "−2"], "site": "4 of 6", "place_angstrom": [9.01, 0.28, 6.66], "the_host_cells_atoms_by_number_of_bonds_in_r2scan": {"O": {"3": 13, "4": 43, "5": 7}, "Sc": {"5": 8, "6": 32, "7": 2}}, "structure_before_relaxing_made_from_the_r2scan_host": {"lattice_angstrom": [[11.027, -0.122, -0.189], [-0.12, 10.62, 0.17], [-0.19, 0.171, 10.776]], "positions_angstrom": {"O1": [2.89, 3.08, 10.77], "O2": [1.71, 7.63, 6.31], "O3": [9.1, 9.19, 2.52], "O4": [2.95, 7.36, 9.34], "O5": [10.65, 0.15, 7.75], "O6": [8.34, 1.77, 1.38], "O7": [5.42, 10.42, 2.35], "O8": [5.38, 1.63, 0.07], "O9": [8.6, 3.64, 9.01], "O10": [4.48, 5.34, 0.27], "O11": [9.45, 4.36, 0.92], "O12": [4.14, 10.11, 10.25], "O13": [6.62, 3.95, 1.01], "O14": [6.63, 7.41, 5.62], "O15": [5.94, 8.07, 9.3], "O16": [0.76, 5.6, 4.47], "O17": [7.19, 2.51, 3.78], "O18": [2.58, 1.16, 2.16], "O19": [5.64, 10.41, 7.6], "O20": [5.43, 2.51, 8.28], "O21": [4.78, 2.36, 5.37], "O22": [0.58, 3.05, 1.67], "O23": [3.97, 7.84, 4.57], "O24": [7.42, 6.65, 0.58], "O25": [2.36, 10.09, 7.26], "O26": [10.72, 2.45, 6.21], "O27": [9.4, 1.03, 9.89], "O28": [2.3, 2.55, 6.88], "O29": [0.96, 5.65, 10.34], "O30": [1.84, 0.39, 9.85], "O31": [2.12, 5.39, 2.17], "O32": [0.4, 8.61, 9.09], "O33": [4.26, 7.55, 1.46], "O34": [9.73, 8.74, -0.01], "O35": [9.16, 7.34, 4.22], "O36": [3.1, 5.13, 5.84], "O37": [6.96, 10.06, 10.73], "O38": [10.52, 9.24, 5.62], "O39": [3.54, 4.68, 8.58], "O40": [1.35, 8.22, 3.77], "O41": [11.09, 0.06, 1.25], "O42": [9.83, 6.76, 6.66], "O43": [10.41, 6.72, 1.72], "O44": [6.25, 4.98, 9.05], "O45": [6.51, 7.95, 2.59], "O46": [0.88, 5.03, 7.56], "O47": [1.72, 0.42, 4.64], "O48": [4.54, 7.12, 7.3], "O49": [4.6, 2.7, 2.71], "O50": [0.0, 3.03, 9.31], "O51": [5.93, 4.58, 6.08], "O52": [9.88, 0.93, 3.95], "O53": [4.34, 10.42, 4.97], "O54": [9.8, 3.81, 3.63], "O55": [8.12, 8.81, 7.96], "O56": [1.45, 8.19, 0.75], "O57": [7.37, 5.39, 3.35], "O58": [1.94, 3.0, 3.96], "O59": [8.65, 4.44, 6.41], "O60": [4.61, 5.44, 3.57], "O61": [9.11, 6.43, 9.35], "O62": [7.87, 1.87, 6.7], "O63": [7.07, 10.08, 5.03], "Sc64": [2.46, 9.35, 9.08], "Sc65": [-0.14, 10.44, 10.15], "Sc66": [5.54, 8.98, 0.95], "Sc67": [8.99, 9.73, 4.45], "Sc68": [4.95, 6.31, 5.55], "Sc69": [5.68, 6.03, 1.89], "Sc70": [2.48, 6.34, 7.51], "Sc71": [3.37, 0.88, 0.34], "Sc72": [5.64, 3.76, 4.16], "Sc73": [2.7, 3.39, 2.0], "Sc74": [1.22, 3.93, 5.71], "Sc75": [6.25, 1.68, 1.88], "Sc76": [0.05, 4.94, 2.54], "Sc77": [2.6, 6.38, 3.9], "Sc78": [10.13, 2.63, 0.06], "Sc79": [8.93, -0.09, 0.85], "Sc80": [6.15, 0.87, 5.85], "Sc81": [5.58, 9.08, 4.0], "Sc82": [7.86, 8.22, 9.87], "Sc83": [9.63, 1.86, 7.99], "Sc84": [1.66, 4.04, 9.36], "Sc85": [8.2, 3.71, 2.39], "Sc86": [0.03, 7.37, 5.23], "Sc87": [7.08, 3.67, 7.59], "Sc88": [2.77, 6.6, 0.54], "Sc89": [10.04, 8.7, 7.46], "Sc90": [0.25, 8.77, 2.19], "Sc91": [6.23, 8.53, 7.34], "Sc92": [-0.27, 7.25, 10.59], "Sc93": [9.09, 2.5, 4.99], "Sc94": [2.58, 9.24, 5.36], "Sc95": [3.46, 1.41, 4.06], "Sc96": [4.05, 3.46, 6.97], "Sc97": [4.89, 3.71, 10.18], "Sc98": [5.78, 0.57, 9.27], "Sc99": [9.92, 5.15, 7.85], "Sc100": [8.43, 7.24, 2.36], "Sc101": [8.11, 6.07, 5.29], "Sc102": [7.8, 5.11, 10.37], "Sc103": [4.82, 6.47, 9.22], "Sc104": [1.11, 0.87, 6.58], "Sc105": [0.62, 1.41, 3.02], "O106": [9.01, 0.28, 6.66]}}, "gap_in_hse06_ev": 5.51, "gap_in_r2scan_ev": 4.25, "levels": [{"charges": "+1/0", "above_valence_edge_in_hse06_ev": 0.77, "below_conduction_edge_in_hse06_ev": 4.74, "above_valence_edge_in_r2scan_ev": 0.09}, {"charges": "0/−1", "above_valence_edge_in_hse06_ev": 2.26, "below_conduction_edge_in_hse06_ev": 3.26, "above_valence_edge_in_r2scan_ev": 1.17}, {"charges": "−1/−2", "above_valence_edge_in_hse06_ev": 1.26, "below_conduction_edge_in_hse06_ev": 4.26, "above_valence_edge_in_r2scan_ev": 0.55}, {"charges": "0/−2", "above_valence_edge_in_hse06_ev": 1.76, "below_conduction_edge_in_hse06_ev": 3.76, "above_valence_edge_in_r2scan_ev": 0.86}], "vertical_levels": [{"from_charge": "+1", "to_charge": "0", "above_valence_edge_in_hse06_ev": 2.4, "below_conduction_edge_in_hse06_ev": 3.12}, {"from_charge": "−1", "to_charge": "−2", "above_valence_edge_in_hse06_ev": 3.19, "below_conduction_edge_in_hse06_ev": 2.32}, {"from_charge": "−2", "to_charge": "−1", "above_valence_edge_in_hse06_ev": 0.11, "below_conduction_edge_in_hse06_ev": 5.4}], "u_by_charge_in_hse06_ev": {"0": 1.49, "−1": -1.0}, "states_in_hse06": [{"charge": "+1", "unpaired_electrons": 1, "carriers": "on or beside the defect", "lowest_of_the_charges_tried_at_fermi_levels": "below 0.77 eV", "formation_energy_in_hse06_ev": -0.17, "formation_energy_in_r2scan_ev": 0.35, "correction_included_in_hse06_ev": 0.14, "bonds_of_the_added_O": "O at 1.29, Sc at 2.21, Sc at 2.27 Å", "O_atoms_that_moved_over_1.2_angstrom_and_may_have_moved_the_defect": 1, "new_bonds_between_anions": ["O27–O106 at 1.29 Å"], "atoms_with_most_spin": [{"atom": "O106", "spin": 0.53}, {"atom": "O27", "spin": 0.39, "from_the_added_atom_angstrom": 1.3, "bonds": "O at 1.29, Sc at 2.20, Sc at 2.34, Sc at 2.40, Sc at 2.43 Å"}], "unpaired_electrons_tried_in_either_method": [1, 3], "starts": {"HSE06": 1, "r²SCAN": 25}, "largest_force_ev_per_angstrom": 0.008, "relaxed_positions_of_atoms_that_moved_over_0.15_angstrom": {"O3": [9.31, 9.2, 2.55], "O9": [8.71, 3.74, 8.83], "O27": [8.91, 0.96, 9.77], "O41": [10.83, 0.53, 0.92], "O50": [0.04, 2.7, 9.5], "O59": [8.61, 4.57, 6.34], "O62": [7.84, 2.0, 6.48], "Sc65": [-0.12, 10.57, 10.09], "Sc78": [10.24, 2.51, 0.27], "Sc79": [8.87, -0.15, 0.97], "Sc83": [9.66, 2.05, 7.84], "Sc99": [9.86, 5.28, 7.79], "O106": [7.97, 1.1, 8.9]}}, {"charge": "0", "unpaired_electrons": 0, "carriers": "on or beside the defect", "lowest_of_the_charges_tried_at_fermi_levels": "above 0.77 eV and below 1.76 eV", "formation_energy_in_hse06_ev": 0.61, "formation_energy_in_r2scan_ev": 0.45, "bonds_of_the_added_O": "Sc at 2.01, Sc at 2.03, Sc at 2.06 Å", "O_atoms_that_moved_over_1.2_angstrom_and_may_have_moved_the_defect": 2, "new_bonds_between_anions": ["O6–O63 at 1.45 Å"], "unpaired_electrons_tried_in_either_method": [0, 2], "starts": {"HSE06": 3, "r²SCAN": 30}, "largest_force_ev_per_angstrom": 0.033, "relaxed_positions_of_atoms_that_moved_over_0.15_angstrom": {"O2": [1.57, 7.73, 6.39], "O3": [9.28, 9.05, 2.54], "O6": [8.34, 1.68, 1.56], "O7": [5.1, 10.39, 2.41], "O9": [8.7, 3.71, 8.79], "O10": [4.62, 5.42, 0.24], "O11": [9.48, 4.07, 0.88], "O13": [6.66, 3.78, 0.95], "O14": [6.54, 7.44, 5.5], "O15": [6.01, 7.95, 9.21], "O16": [0.98, 5.68, 4.34], "O22": [0.67, 3.05, 1.87], "O24": [7.52, 6.5, 0.58], "O26": [10.73, 2.6, 6.3], "O27": [9.24, 1.01, 9.87], "O28": [2.27, 2.68, 7.19], "O29": [1.02, 5.64, 10.15], "O31": [2.12, 5.34, 2.0], "O33": [4.05, 7.47, 1.71], "O35": [9.32, 6.81, 3.97], "O36": [3.13, 5.08, 6.03], "O37": [6.84, 9.93, 10.78], "O38": [10.25, 9.17, 5.38], "O40": [1.33, 8.33, 3.67], "O41": [10.97, 0.24, 1.19], "O42": [9.75, 6.79, 6.53], "O43": [10.44, 6.68, 1.54], "O47": [1.78, 0.43, 4.78], "O50": [0.11, 2.78, 9.49], "O52": [10.02, 1.15, 4.04], "O57": [7.17, 5.34, 3.31], "O58": [2.05, 2.94, 4.09], "O59": [8.57, 4.48, 6.28], "O63": [7.77, 11.17, 2.54], "Sc65": [-0.24, 10.46, 10.0], "Sc66": [5.35, 8.98, 1.05], "Sc67": [8.93, 10.08, 4.25], "Sc74": [1.34, 4.09, 5.67], "Sc77": [2.72, 6.74, 3.38], "Sc78": [10.39, 2.34, 0.25], "Sc79": [8.88, -0.28, 0.77], "Sc84": [1.69, 3.92, 9.21], "Sc88": [2.79, 6.46, 0.37], "Sc89": [10.01, 8.73, 7.28], "Sc93": [9.13, 2.7, 5.07], "Sc94": [2.58, 9.28, 5.51], "Sc99": [9.88, 5.2, 7.71], "Sc102": [7.91, 4.98, 10.33], "Sc104": [1.19, 1.04, 6.69], "Sc105": [0.72, 1.41, 3.15], "O106": [7.17, -0.52, 4.87]}}, {"charge": "−1", "unpaired_electrons": 1, "carriers": "on or beside the defect", "formation_energy_in_hse06_ev": 2.87, "formation_energy_in_r2scan_ev": 1.62, "correction_included_in_hse06_ev": -0.02, "bonds_of_the_added_O": "Sc at 2.02, Sc at 2.08, Sc at 2.08, Sc at 2.47 Å", "O_atoms_that_moved_over_1.2_angstrom_and_may_have_moved_the_defect": 2, "atoms_with_most_spin": [{"atom": "O63", "spin": 0.62, "from_the_added_atom_angstrom": 2.7, "bonds": "Sc at 2.03, Sc at 2.07, Sc at 2.21 Å"}, {"atom": "O6", "spin": 0.33, "from_the_added_atom_angstrom": 4.7, "bonds": "Sc at 2.11, Sc at 2.15, Sc at 2.23, Sc at 2.26 Å"}], "unpaired_electrons_tried_in_either_method": [1], "starts": {"HSE06": 2, "r²SCAN": 26}, "largest_force_ev_per_angstrom": 0.025, "relaxed_positions_of_atoms_that_moved_over_0.15_angstrom": {"O2": [1.54, 7.74, 6.41], "O3": [9.33, 9.05, 2.6], "O7": [4.94, 10.37, 2.37], "O9": [8.68, 3.72, 8.85], "O10": [4.61, 5.45, 0.21], "O15": [6.06, 7.94, 9.12], "O16": [0.96, 5.68, 4.35], "O22": [0.59, 3.06, 1.85], "O27": [9.21, 1.0, 9.86], "O28": [2.25, 2.68, 7.23], "O29": [1.0, 5.66, 10.13], "O30": [1.78, 0.34, 10.01], "O31": [2.09, 5.34, 1.99], "O33": [4.05, 7.45, 1.71], "O35": [9.3, 6.76, 3.96], "O36": [3.11, 5.08, 6.03], "O37": [6.84, 9.92, 10.8], "O38": [10.23, 9.16, 5.4], "O41": [10.95, 0.23, 1.21], "O43": [10.46, 6.72, 1.57], "O50": [0.07, 2.8, 9.5], "O52": [9.92, 1.11, 4.02], "O57": [7.14, 5.27, 3.34], "O63": [7.48, 10.76, 2.71], "Sc65": [-0.25, 10.51, 10.07], "Sc66": [5.34, 8.95, 1.07], "Sc67": [8.82, 10.04, 4.31], "Sc74": [1.31, 4.09, 5.67], "Sc75": [6.23, 1.53, 1.97], "Sc77": [2.73, 6.75, 3.36], "Sc78": [10.23, 2.43, 0.25], "Sc79": [8.83, -0.18, 0.91], "Sc84": [1.67, 3.9, 9.21], "Sc88": [2.79, 6.46, 0.36], "Sc89": [10.05, 8.74, 7.3], "Sc91": [6.35, 8.57, 7.22], "Sc93": [9.1, 2.67, 5.07], "Sc94": [2.55, 9.27, 5.51], "Sc103": [4.87, 6.42, 9.08], "Sc104": [1.18, 1.05, 6.7], "O106": [7.1, -0.65, 5.11]}}, {"charge": "−2", "unpaired_electrons": 0, "lowest_of_the_charges_tried_at_fermi_levels": "above 1.76 eV", "formation_energy_in_hse06_ev": 4.12, "formation_energy_in_r2scan_ev": 2.17, "correction_included_in_hse06_ev": 0.1, "bonds_of_the_added_O": "Sc at 2.03, Sc at 2.09, Sc at 2.11, Sc at 2.27 Å", "O_atoms_that_moved_over_1.2_angstrom_and_may_have_moved_the_defect": 2, "unpaired_electrons_tried_in_either_method": [0], "starts": {"HSE06": 2, "r²SCAN": 16}, "largest_force_ev_per_angstrom": 0.021, "relaxed_positions_of_atoms_that_moved_over_0.15_angstrom": {"O2": [1.58, 7.76, 6.41], "O3": [9.28, 9.03, 2.65], "O7": [4.75, 10.34, 2.19], "O10": [4.59, 5.45, 0.19], "O15": [6.06, 7.97, 9.14], "O16": [0.93, 5.68, 4.37], "O22": [0.51, 3.05, 1.81], "O27": [9.23, 0.98, 9.87], "O28": [2.27, 2.68, 7.24], "O29": [0.95, 5.64, 10.11], "O30": [1.8, 0.3, 10.09], "O31": [2.08, 5.32, 2.0], "O33": [4.0, 7.42, 1.67], "O35": [9.3, 6.77, 4.01], "O36": [3.14, 5.08, 6.01], "O37": [6.85, 9.94, 10.84], "O38": [10.2, 9.16, 5.43], "O41": [10.95, 0.14, 1.28], "O50": [0.06, 2.81, 9.46], "O52": [9.84, 1.08, 3.98], "O56": [1.49, 8.04, 0.75], "O57": [7.16, 5.25, 3.35], "O63": [7.21, 10.49, 2.9], "Sc66": [5.32, 8.89, 1.0], "Sc67": [8.74, 10.01, 4.35], "Sc71": [3.45, 0.8, 0.51], "Sc74": [1.33, 4.1, 5.66], "Sc75": [6.29, 1.42, 2.03], "Sc77": [2.78, 6.79, 3.31], "Sc78": [10.09, 2.53, 0.17], "Sc79": [8.78, -0.14, 1.06], "Sc80": [6.07, 0.89, 6.02], "Sc81": [5.65, 9.27, 3.91], "Sc84": [1.68, 3.87, 9.19], "Sc88": [2.75, 6.42, 0.33], "Sc91": [6.4, 8.59, 7.2], "Sc93": [9.11, 2.63, 5.07], "Sc101": [8.07, 5.92, 5.2], "Sc103": [4.87, 6.44, 9.07], "Sc104": [1.2, 1.04, 6.7], "O106": [7.08, -0.71, 5.27]}}]}